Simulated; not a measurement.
{"formula": "Cu3TaTeSe2S", "space_group": "Cm", "property": "relaxed structure and formation energy", "method": {"name": "r²SCAN", "program": "dft", "known_error": "On compounds other than oxides and halides in our tests, it missed measured formation enthalpies by 0.06 eV per atom and volumes by 1.6% on average. Its competing phases and elements may have used one too. Put on one zero, their energies agreed within 0.13 meV per atom in nine of ten, but about one magnetic run in fifty ended in another state."}, "notes": ["A learned potential took the relaxation's first steps, and DFT finished it. No distortion of lower symmetry was looked for, except any that an order of spins or orbitals brings, so the crystal may be unstable against one.", "The values with spin–orbit coupling rest on a further run, with no atom moved. All the others leave it out.", "The hull is built from a list of measured and predicted phases of these elements, in the same method. Most of those were relaxed by a learned potential and then loosely by DFT, which in a few left the potential's cell as it was.", "In our tests the cohesive energies of 22 transition metals missed by 0.4 eV per atom on average, and a compound carries its elements' errors in proportion.", "A label such as Cu1 counts that element's sites, in the structure's order.", "Our list of phases has no other structure of this formula, so none was compared.", "The relaxed crystal is itself among the listed phases, one from the Materials Project.", "r²SCAN puts Cu's and Ag's filled d levels too high, so such a compound's gap is typically 0.6 to 1.1 eV too narrow, and can close."], "structure": {"cell": {"a": 8.033, "b": 8.074, "c": 5.712, "beta": 92.48}, "sites": [["Cu", "2a", 0, 0, 0], ["Cu", "4b", 0.2443, 0.2432, 0.4933], ["Ta", "2a", 0.992, 0, 0.4983], ["Te", "2a", 0.7204, 0, 0.2189], ["Se", "4b", 0.4995, 0.2533, 0.7441], ["S", "2a", 0.2235, 0, 0.2729]], "relaxed_in": "r²SCAN", "before_relaxation": {"source": "a calculated one from the Materials Project", "space_group": "Cm", "cell": {"a": 8.142, "b": 8.159, "c": 5.766, "beta": 91.63}, "sites": [["Cu", "2a", 0, 0, 0], ["Cu", "4b", 0.2414, 0.2415, 0.499], ["Ta", "2a", 0.9907, 0, 0.4992], ["Te", "2a", 0.7208, 0, 0.2273], ["Se", "4b", 0.4933, 0.2537, 0.7462], ["S", "2a", 0.2222, 0, 0.2713]]}}, "values": {"formation_energy_eV_per_atom": -0.564, "energy_above_hull_meV_per_atom": 0, "cohesive_energy_eV_per_atom": 4.3, "band_gap_eV": 1.6, "gap_is_direct": false, "least_direct_gap_eV": 2.1, "density_g_per_cm3": 6.18, "volume_Å3_per_atom": 23.13, "magnetic_order": "none", "formation_energy_with_spin_orbit_eV_per_atom": -0.561, "band_gap_with_spin_orbit_eV": 1.54, "least_direct_gap_with_spin_orbit_eV": 2.08, "dimensions_of_bonding": 3, "is_polar": true, "nearest_neighbours_Å": {"Ta–S": 2.31, "Cu–S": 2.33, "Ta–Se": 2.44, "Cu–Te": 2.6}, "neighbours": {"Cu1": "1 S at 2.33 Å, 2 Se at 2.47 Å, 1 Te at 2.62 Å and 2 Ta at 2.85 and 2.86 Å [CuSSe₂Te tetrahedron]", "Cu2": "1 S at 2.33 Å, 2 Se at 2.45 and 2.48 Å, 1 Te at 2.60 Å and 2 Ta at 2.82 and 2.87 Å [CuSSe₂Te tetrahedron, angles 106 to 112°]", "Ta": "1 S at 2.31 Å, 2 Se at 2.44 Å, 1 Te at 2.65 Å and 6 Cu at 2.82 to 2.87 Å [TaSSe₂Te tetrahedron]", "Te": "3 Cu (2 at 2.60 and 1 at 2.62 Å) and 1 Ta at 2.65 Å", "Se": "1 Ta at 2.44 Å and 3 Cu (1 at 2.45, 1 at 2.47 and 1 at 2.48 Å)", "S": "1 Ta at 2.31 Å and 3 Cu at 2.33 Å"}, "shortest_distances_of_other_pairs_Å": {"Cu–Cu": 3.9}, "lowest_mixture_of_other_formulas": [{"formula": "Cu3TaSe3S", "space_group": "R3m", "share_of_atoms": 0.667, "formation_energy_eV_per_atom": -0.632, "structure_is_from": "the Materials Project"}, {"formula": "Cu3TaTe4", "space_group": "P-43m", "share_of_atoms": 0.222, "formation_energy_eV_per_atom": -0.326, "structure_is_from": "the Materials Project"}, {"formula": "Cu3TaTeS3", "space_group": "R3m", "share_of_atoms": 0.111, "formation_energy_eV_per_atom": -0.629, "structure_is_from": "our own calculations"}], "energy_above_that_mixture_meV_per_atom": 0}, "notes_on_the_results": {"notes": ["Through its 1 Te, 2 Se and 1 S, each Cu shares edges with 2 Ta, and corners with 8 Cu (Cu–S/Se/Te–Cu 104 to 115°). Through its 1 Te, 2 Se and 1 S, Ta shares edges with 6 Cu.", "The formation energy is relative to fcc Cu, bcc Ta, trigonal Te, trigonal Se and orthorhombic S₈.", "No moments survive from a start with parallel spins.", "The band gap is indirect, from the zone-boundary point k = (1, 0, −0.5) to the zone-boundary point k = (0.5, 0.5, 0). The least direct gap lies at the zone-boundary point k = (0.5, 0.5, 0). Here k is in the reciprocal axes of the conventional cell."]}, "run_times": {"relaxation_and_ground_state": ["r²SCAN single point, 3 runs (8 atoms): from 9 s (32 k-points) to 42 s (240 k-points) on 4 vCPUs (AMD EPYC), summing to 72 s.", "r²SCAN relaxation (8 atoms, 48 k-points, 5 steps): 22 s on 4 vCPUs (AMD EPYC).", "r²SCAN single point with band energies, 2 runs (8 atoms, 48 k-points): 16 s (bands at 43 k-points) and 26 s (bands at 91 k-points) on 4 vCPUs (AMD EPYC).", "r²SCAN+SOC single point with band energies (8 atoms, 32 k-points, bands at 10 k-points): 34 s on 4 vCPUs (AMD EPYC).", "Together these used 11 vCPU-minutes."]}}